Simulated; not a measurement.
{"formula": "YScIr2", "space_group": "Fm-3m", "property": "optical response and colour of a metal", "method": {"name": "r²SCAN", "program": "dft", "known_error": "In our tests on 21 metals, its reflectance near 633 nm missed the measured one by 4 percentage points in the median, but by 19 to 28 in copper, TiN and AuAl₂, and in an earlier test by 38 in VN."}, "notes": ["The spectrum is that of independent particles, without local fields or spin–orbit coupling. The free electrons' damping isn't calculated, but taken as 0.1 eV. The transitions between bands are smeared by 0.1 eV, and their lifetimes, which would smooth peaks and dips, are left out.", "A reflectance is a flat surface's at normal incidence, and the colour is that of its mirror reflection in daylight. They and ε are means over polarisations. The film is free-standing and has that mean ε, and the sunlight is AM1.5G. The sphere is far smaller than the wavelength, and a value for a range is a mean over photon energy. The dip is the lowest clear local minimum from 390 to 750 nm, and its place is only rough.", "The lowest plasmon is taken as the first energy at which ε₁ rises through zero with an ε₂ under 2, or under 5 if that zero is sharp. The strongest peak of energy loss can lie far higher. Over 8 eV ε₁ often grazes zero, so the plasmon can be many eV wide, and another zero could have counted. Its energy hasn't been tested against measurement."], "caution": "The crystal's structure or ground state is in some doubt; see the notes after the results.", "values": {"unscreened_plasma_energy_of_free_electrons_eV": 4.1, "lowest_plasmon_eV": 12.59, "interband_onset_eV": null, "reflectance_percent": {"450 nm": 28, "550 nm": 54, "633 nm": 66, "650 nm": 68}, "permittivity_at_633_nm": {"ε1": -9.5, "ε2": 10}, "dip_in_reflectance": {"wavelength_nm": 420, "reflectance_percent": 27}, "interband_ε2": {"0.5 eV": 132, "0.75 eV": 88, "1 eV": 46, "1.25 eV": 30, "1.5 eV": 19, "2 eV": 9.7, "3 eV": 6.2, "5 eV": 13}, "plasmonic_quality_−ε1/ε2_at_633_nm": 0.91, "colour_CIELAB": {"L*": 78, "a*": 3, "b*": 30, "C*": 30}, "sunlight_absorbed_by_an_opaque_piece_percent": 36, "daylight_through_a_10_nm_film_percent": 46, "absorption_of_a_small_sphere_in_water_um2_per_um3": {"400 to 700 nm": 25, "700 to 1350 nm": 4.0}, "mean_interband_ε2_from_800_to_2500_nm": 58}, "structure": {"cell": {"a": 6.638}, "sites": [["Y", "4a", 0, 0, 0], ["Sc", "4b", 0.5, 0.5, 0.5], ["Ir", "8c", 0.25, 0.25, 0.25]], "relaxed_in": "r²SCAN", "starting_structure": "a calculated one from the Alexandria database"}, "ground_state": {"method": "r²SCAN", "program": "dft", "energy_above_hull_meV_per_atom": 61, "magnetic_order": "none"}, "notes_on_the_results": {"notes": ["The mean ε₁ first rises through zero at 2.55 eV, but with an ε₂ of 5.6 that is too damped to count as a plasmon. The lowest zero that is sharp, or has little loss, is the plasmon at 12.59 eV.", "Up to 8 eV, the mean ε₂ of the transitions between bands has a local peak of 19 at 4.5 eV. It is already over 1 at 0.3 eV, the lowest energy that is looked at, so no onset is given. A clear window, in which it stays under 1 just above the plasmon, is looked for only where the plasmon lies under 5 eV.", "Between 0.5 and 5 eV, a small sphere of it in water absorbs with its most prominent peak at 2.43 eV, where its cross-section for each volume is 40 μm² per μm³ and ε is −1.9 + 6.1i. The sphere's plasmon needs ε₁ near −3.5 and a small ε₂.", "The remaining notes are on the crystal's structure and ground state.", "Another structure of this formula, one from Alexandria in space group P4/mmm, lies 33 meV per atom below the crystal."]}, "run_times": {"this_property": ["r²SCAN single point with independent-particle optics (4 atoms, 9×9×9 k-mesh, 73 bands, k·p interpolation between the k-points): 25 s on 4 vCPUs (Intel Xeon)."]}}